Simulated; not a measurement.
{"formula": "KPrTe2", "space_group": "R-3m", "property": "band gap under pressure", "method": {"name": "r²SCAN+rVV10, from cells of slightly less and more volume with the shape and atoms relaxed, at 0 K", "program": "our DFT code", "known_error": "In our tests of r²SCAN on nine mostly stiff crystals without moments, the gap's dE/d ln V was on average 1.0 eV from the measured one and its dE/dP 7 meV per GPa, though a soft crystal's error per GPa can be many times that; none of those tests used our PAW files with 4f in the core."}, "notes": ["With 4f held in the core, the band edges are those of the other electrons, and the real crystal may have a 4f level between them.", "The slopes leave out spin–orbit coupling, which can change them.", "The remaining notes are on the crystal's structure and ground state.", "Pr is calculated as trivalent, with its 4f electrons held in the core, so their moment and levels are left out. Its PAW file is pslibrary's, regenerated with an added f projector that was set by agreement with VASP.", "The gap in r²SCAN+rVV10 is typically 20 to 30% too narrow, by our tests.", "With spin–orbit coupling a gap in r²SCAN+rVV10 is usually too narrow, so it needn't be nearer the real one than the gap without.", "The ground state's values with spin–orbit coupling are our DFT code's without it, plus the changes that VASP finds in r²SCAN, since our DFT code can't add it with our PAW files that hold 4f electrons in the core."], "caution": "The crystal's structure or ground state is in some doubt; see the notes after the results.", "structure": {"cell": {"a": 4.615, "c": 24.342}, "sites": [["K", "3a", 0, 0, 0], ["Pr", "3b", 0, 0, 0.5], ["Te", "6c", 0, 0, 0.2401]], "relaxed_in": "r²SCAN+rVV10", "starting_structure": "a measured one from the Crystallography Open Database"}, "values": {"gap_slope_with_pressure_meV_per_GPa": -78.6, "gap_slope_with_log_volume_eV": 2.31, "least_direct_gap_slope_with_log_volume_eV": 1.94, "hydrostatic_bulk_modulus_GPa": 29.4}, "ground_state": {"method": "r²SCAN+rVV10", "program": "our DFT code", "energy_above_hull_meV_per_atom": 0, "band_gap_eV": 1.51, "band_gap_with_spin_orbit_eV": 1.22, "magnetic_order_without_4f_moments": "none"}, "notes_on_the_results": {"notes": ["With 2% less and more volume (steps of 0.02 in ln V), and the shape and atoms relaxed, the pressure changes by +0.61 and −0.56 GPa, which is a bulk modulus of 29.4 GPa. Each 1% of volume changes a by 0.28% and c by 0.44%.", "The r²SCAN+rVV10 gap changes by −47 meV when squeezed and by +45 meV when stretched, so dE/d ln V is 2.31 eV and dE/dP is −78.6 meV per GPa.", "The least direct gap changes by −40 meV when squeezed and by +38 meV when stretched, so its dE/d ln V is 1.94 eV and its dE/dP is −66.1 meV per GPa.", "The remaining notes are on the crystal's structure and ground state.", "Learned potentials relaxed some other structures of this formula and put them higher, and DFT didn't calculate them, so one may still be lower.", "The ground state's band edges weren't searched for again with spin–orbit coupling, so its gap with that may be too wide."]}, "run_times": {"this_property": ["Our DFT code, r²SCAN+rVV10 relaxation in a fixed cell, 5 runs (4 atoms, 256 k-points): from 11 s (1 step) to 19 s (3 steps) on 4 vCPUs (AMD EPYC), summing to 72 s.", "Our DFT code, r²SCAN+rVV10 single point with band energies, 3 runs (4 atoms, 64 k-points, bands at 39 k-points): 8 s each on 4 vCPUs (AMD EPYC), summing to 24 s.", "Together these used 6.4 vCPU-minutes."]}}